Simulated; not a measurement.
{"formula": "K2Rh2SnO6", "space_group": "C2/m", "property": "Bader charges", "method": {"name": "r²SCAN, with Bader's analysis of the density", "program": "our DFT code", "known_error": "In our tests on over 100 crystals, our DFT code's and VASP's mean charges of an element differed by 0.01 e in the median, and by about 0.3 e at most, in perchlorates, where our DFT code's match a calculation with all the electrons."}, "notes": ["A Bader charge is not an oxidation state: in a salt it's usually smaller, and in an alloy it also counts how the atoms share the space.", "Our own script averages the atoms' charges, and gives any maximum of the density on a bond between two like atoms of a non-metal or metalloid to those atoms.", "The values leave out spin–orbit coupling.", "The remaining notes are on the crystal's structure and ground state.", "In our tests on compounds of Rh, Ir, Pd, Pt or Au with oxygen or a halogen, the gap in r²SCAN was typically 30 to 50% narrower than HSE06's, which may itself be too wide."], "values": {"mean_charges_e": {"K": 0.85, "Rh": 1.31, "Sn": 2.43, "O": -1.12}, "mean_basin_volumes_Å3": {"K": 18.1, "Rh": 12.6, "Sn": 10.7, "O": 13.3}}, "structure": {"cell": {"a": 5.402, "b": 9.442, "c": 6.389, "beta": 108.06}, "sites": [["K", "4g", 0, 0.1711, 0], ["Rh", "4h", 0, 0.3336, 0.5], ["Sn", "2c", 0, 0, 0.5], ["O", "4i", 0.275, 0, 0.3301], ["O", "8j", 0.2285, 0.169, 0.6689]], "relaxed_in": "r²SCAN", "starting_structure": "a calculated one from the Alexandria database"}, "ground_state": {"method": "r²SCAN", "program": "our DFT code", "energy_above_hull_meV_per_atom": 0, "magnetic_order": "none"}, "notes_on_the_results": {"notes": ["The basins leave out 2% of the cell, where the density is under 0.001 electrons per bohr³."]}, "run_times": {"this_property": ["Our DFT code, r²SCAN single point with Bader charges (11 atoms, 240 k-points): 28 s on 4 vCPUs (Intel Xeon)."]}}